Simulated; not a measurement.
{"formula": "CoAuS2", "space_group": "P6_3/mmc", "property": "elastic stiffness", "method": {"name": "r²SCAN, from the stresses under strains of about 1% with the atoms relaxed, at 0 K", "program": "dft", "known_error": "In our tests of r²SCAN on semiconductors and insulators without moments, the bulk modulus was typically 6% from the measured one (167 crystals), and the shear modulus 4%, mostly too high (57)."}, "notes": ["The constants are the independent ones, in Voigt's notation, with x along a and y in the plane of a and b.", "The first three moduli are a polycrystal's, as Hill's means of Reuss's and Voigt's bounds, and they give the sound speeds and the Debye temperature. The hydrostatic bulk modulus is a single crystal's, in the limit of zero pressure. The minimum conductivity is Cahill's estimate of what vibrations alone would carry in the same solid fully disordered, at high temperature, and isn't the crystal's.", "An elastically stable crystal can still have unstable vibrations.", "The values leave out spin–orbit coupling.", "The remaining notes are on the crystal's structure and ground state.", "With spin–orbit coupling a gap in r²SCAN is usually too narrow, so it needn't be nearer the real one than the gap without."], "caution": "Some of these results are doubtful; see the notes after them.", "values": {"bulk_modulus_GPa": 116, "shear_modulus_GPa": 48.1, "young_modulus_GPa": 127, "poisson_ratio": 0.32, "elastically_stable": true, "elastic_constants_GPa": {"C11": 173, "C12": 56.4, "C13": 71.8, "C33": 368, "C44": 25.1}, "density_g_per_cm3": 7.89, "hydrostatic_bulk_modulus_GPa": 109, "bulk_modulus_bounds_GPa": [109, 124], "shear_modulus_bounds_GPa": [40.3, 55.9], "universal_anisotropy_index": 2.1, "bulk_over_shear_modulus": 2.42, "young_moduli_along_x_y_z_GPa": [147, 147, 323], "linear_compressibilities_along_x_y_z_per_TPa": [4.0, 4.0, 1.16], "longitudinal_sound_speed_km_per_s": 4.79, "transverse_sound_speed_km_per_s": 2.47, "mean_sound_speed_km_per_s": 2.77, "debye_temperature_K": 321, "minimum_lattice_thermal_conductivity_W_per_m_K": 0.82}, "structure": {"cell": {"a": 3.356, "c": 13.816}, "sites": [["Co", "2a", 0, 0, 0], ["Au", "2c", "1/3", "2/3", 0.25], ["S", "4f", "1/3", "2/3", 0.0825]], "relaxed_in": "r²SCAN", "starting_structure": "a calculated one from the Alexandria database"}, "ground_state": {"method": "r²SCAN", "program": "dft", "energy_above_hull_meV_per_atom": 0, "magnetic_order": "none"}, "notes_on_the_results": {"notes": ["The crystal is so anisotropic that its polycrystal's shear modulus, and what follows from that, is only a rough guide.", "The remaining notes are on the crystal's structure and ground state.", "At its size, the gap in r²SCAN is typically 20 to 40% too narrow, by our tests, and can be under half the real one."]}, "run_times": {"this_property": ["r²SCAN relaxation in a fixed cell for the elastic constants, 3 runs (8 atoms, 432 k-points): from 13 s (1 step) to 18 s (3 steps) on 4 vCPUs (AMD EPYC), summing to 47 s.", "r²SCAN relaxation in a fixed cell for the elastic constants, 2 runs (8 atoms, 432 k-points, 4 steps): 12 to 14 s each on 16 vCPUs (AMD EPYC).", "Together these used 10 vCPU-minutes."]}}